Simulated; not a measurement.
{"formula": "Cu2MgO3", "space_group": "Pmmn", "property": "surface energy and band edges", "of": {"face": "(0 2 1)", "termination": "Cu, with O at 0.09 Å beneath it as cut"}, "method": {"name": "r²SCAN on a slab", "program": "dft"}, "notes": ["The cut breaks 8.8 Mg–O (2.12 to 2.16 Å) and 4.4 Cu–O (1.91 Å) bonds per nm², besides 4.4 Cu–O (2.55 Å) contacts, for the two new faces together.", "The slab is bare and stoichiometric. A learned potential (PET-OMat) chose its cut and starting positions, from which r²SCAN relaxed it, with its middle held.", "The remaining notes are on the crystal's structure and ground state.", "r²SCAN can choose the wrong magnetic order, or give one to a crystal that really has none."], "caution": "Some of these results are doubtful; see the notes after them.", "values": {"surface_energy_J_per_m2": null, "ionisation_energy_eV": null, "electron_affinity_eV": null}, "structure": {"origin_choice": 2, "cell": {"a": 4.001, "b": 9.381, "c": 3.184}, "sites": [["Cu", "4e", 0.25, 0.5867, 0.1652], ["Mg", "2a", 0.25, 0.25, 0.3809], ["O", "2b", 0.25, 0.75, 0.5238], ["O", "4e", 0.25, 0.0969, 0.8892]], "relaxed_in": "r²SCAN", "starting_structure": "a measured one from the Crystallography Open Database", "slab": {"atoms": 144, "thickness_A": 15.8, "surface_cell": {"a": 8.0, "b": 12.02, "gamma": 70.6}}}, "ground_state": {"method": "r²SCAN", "program": "dft", "energy_above_hull_meV_per_atom": 35, "magnetic_order": "antiferromagnetic"}, "notes_on_the_results": {"notes": ["The slab, or the cell that it's set against, may not have kept the crystal's state of spins and orbitals, since the slab has under a quarter of that cell's gap. So its figures are unreliable, and none is given as a value.", "The remaining notes are on the crystal's structure and ground state.", "Without a U, the gap in r²SCAN of a compound with moments on an open d shell can be several times too narrow."], "on_the_method": {"known_error": "None applies, since it gives no value."}}, "run_times": {"this_property": ["The learned potential PET-OMat, first guess at the structure, which DFT may not use (24 atoms): 12 s on 4 vCPUs (Intel Xeon).", "The learned potential PET-OMat, screening and relaxations of candidate slabs, 4 runs: from 43 s (at most 96 atoms, 1 face) to 3.1 min (at most 96 atoms, 8 faces) on 16 vCPUs (Intel Xeon), summing to 8.1 min.", "r²SCAN relaxation in a fixed cell, 6 runs (spin-polarised, cell with vacuum): from 7.0 min (72 atoms, 6 k-points, 7 steps) to 44 min (144 atoms, 6 k-points, 4 steps) on 16 vCPUs (AMD EPYC), summing to 2.2 h.", "r²SCAN single point, 11 runs (spin-polarised): from 17 s (24 atoms, 162 k-points) to 32 min (144 atoms, 12 k-points, cell with vacuum) on 16 vCPUs, summing to 91 min.", "r²SCAN single point (144 atoms, 12 k-points, spin-polarised, cell with vacuum): 6.6 min on 32 vCPUs (AMD EPYC).", "r²SCAN single point with band energies, 2 runs (bands at 17 k-points, spin-polarised, cell with vacuum): 45 min (120 atoms, 18 k-points) and 53 min (144 atoms, 12 k-points) on 16 vCPUs.", "r²SCAN single point with band energies (24 atoms, 36 k-points, bands at 1 k-point, spin-polarised): 26 s on 4 vCPUs (AMD EPYC).", "r²SCAN single point with band energies (144 atoms, 12 k-points, bands at 17 k-points, spin-polarised, cell with vacuum): 28 min on 32 vCPUs (AMD EPYC).", "HSE06 single point with band energies (24 atoms, 36 k-points, bands at 7 k-points, spin-polarised): 2.0 h on 16 vCPUs (Intel Xeon).", "HSE06 single point, 2 runs (spin-polarised, cell with vacuum): 80 min (72 atoms, 6 k-points) and 2.6 h (96 atoms, 4 k-points) on 32 vCPUs.", "HSE06 single point, with its SCF unconverged (96 atoms, 4 k-points, spin-polarised, cell with vacuum): 35 min on 32 vCPUs (Intel Xeon).", "HSE06 single point, unfinished (96 atoms, 4 k-points, spin-polarised, cell with vacuum): 13 h on 32 vCPUs (AMD EPYC).", "Together these used 684 vCPU-hours.", "These runs were for 3 cuts of its faces together."]}}